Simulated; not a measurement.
{"formula": "Rb2ZnPu3O12", "space_group": "R-3m", "property": "refractive index and optical absorption", "method": {"name": "r²SCAN by independent particles, moved to HSE06's gap, without excitons, local fields, phonons or spin–orbit coupling", "program": "dft", "known_error": "We have no test on magnets, and in our tests on 54 other crystals with direct gaps over 1.2 eV, it missed the refractive index measured below the gap by 3% on average."}, "notes": ["Spin–orbit coupling, which is left out, splits a partly filled f shell, and may change the gap and this spectrum markedly.", "The onsets share the error of HSE06's gap. We have no test on such magnets, and in our tests on four magnetic dioxides of actinides HSE06 missed the measured gap by 0.3 eV on average.", "The remaining notes are on the crystal's structure and ground state.", "A partly filled 5f shell has several states in r²SCAN, and a calculation can end in one that is up to 0.1 eV per atom above the lowest, with another gap and another ranking of the magnetic orders.", "r²SCAN puts the filled 5f levels of plutonium too high and the empty ones too low, so the real gap may be much wider than r²SCAN's, as it was by 1.5 to 2 eV in our tests of three dioxides.", "With spin–orbit coupling a gap in r²SCAN is usually too narrow, so it needn't be nearer the real one than the gap without.", "r²SCAN can choose the wrong magnetic order, or give one to a crystal that really has none."], "caution": "Some of these results are doubtful; see the notes after them.", "values": {"refractive_index_at_long_wavelengths": 2.15, "electronic_permittivity": 4.63, "refractive_index_at_589_nm": 2.31, "refractive_index_at_589_nm_by_polarisation": {"across c": 2.36, "along c": 2.19}, "birefringence_at_long_wavelengths": 0.089, "birefringence_at_589_nm": 0.225, "abbe_number": null, "onset_of_direct_absorption_at_1_per_μm_eV": 2.69, "onset_above_band_gap_eV": 0.04, "onset_of_direct_absorption_at_10_per_μm_eV": 2.7, "direct_absorption_at_589_nm_per_μm": 0, "efficiency_of_an_ideal_solar_cell_0.5_μm_thick_by_direct_absorption_percent": 8.6}, "structure": {"cell": {"a": 7.813, "c": 17.289}, "sites": [["Rb", "6c", 0, 0, 0.3751], ["Zn", "3a", 0, 0, 0], ["Pu", "9d", 0.5, 0, 0.5], ["O", "18h", 0.1301, 0.8699, 0.1933], ["O", "18h", 0.128, 0.872, 0.9358]], "relaxed_in": "r²SCAN", "starting_structure": "a calculated one from the Alexandria database"}, "ground_state": {"method": "r²SCAN", "program": "dft", "energy_above_hull_meV_per_atom": 61, "magnetic_order": "antiferromagnetic", "kind_of_order_is_decided_in_this_method": false}, "notes_on_the_results": {"notes": ["Every transition is moved up by 1.55 eV, which makes the least direct gap 2.69 eV, as in HSE06. The band gap in HSE06 is 2.65 eV, and without phonons nothing is absorbed between the two.", "The transition across r²SCAN's least direct gap is forbidden or nearly so: its Kane energy 2|p|²/m is under 0.01 eV. No transition at that point up to 3.0 eV higher has a mean Kane energy of 1 eV. But absorption is strong just above that gap, so the transition across the least direct gap doesn't describe the edge.", "Some polarisation reaches 1 per μm at 2.69 eV, and at 3.36 eV all of them do, a spread of 0.68 eV. By axis, it is first reached at 2.69 eV across c and 3.06 eV along c.", "Up to 10 eV, the mean ε₂, smoothed by 0.1 eV, has peaks of 1.7 at 2.8 eV, 4.8 at 4.1 eV and 4.3 at 7.4 eV.", "The mean index rises by 0.2329 from 656 to 486 nm, for an Abbe number of 5.6, which doesn't count, since the crystal absorbs at or near those wavelengths.", "Sunlight (AM1.5G) offers 4.5 mA/cm² above the band gap of 2.65 eV, of which a film 500 nm thick on a mirror, with no reflection at its front, absorbs 4.0. With only the radiative loss of a perfect absorber with that gap, a film's efficiency would be 8.6%. That is as uncertain as the absorption near the edge.", "The shift exceeds the gap that it corrects, so the strength of the absorption near the edge is uncertain. Where that absorption is strong, the index is uncertain too, even at long wavelengths. In a magnet one shift for all transitions is crude, and those within an ion's own shell, which colour many such crystals, are missing. Its magnetic order, with its orbitals, has less symmetry than the given structure, and so adds to any difference between polarisations. Domains, or warmth, would average that part out. With Pu, spin–orbit coupling could lower the edge by anything from almost nothing to about 1.2 eV, and no value from this spectrum is corrected for that. If p, d or f levels of Pu form a band edge, spin–orbit coupling mixes them, which can brighten a weak or forbidden transition, though not one that parity forbids, and can shrink the spread between polarisations. r²SCAN misplaces the f levels of Pu, so the transitions from or to them are unreliable.", "The order of its spins splits polarisations that the given structure makes alike, so the spread of the onsets is unsure, and the birefringence may owe something to that order.", "The remaining notes are on the crystal's structure and ground state.", "The ground state's moments on plutonium are the spins alone, without the orbital moments that spin–orbit coupling brings. The real moments on plutonium, and their order, may be quite different, or they may vanish.", "In its magnetic order, a distortion strains the crystal by up to 1.0% and shifts atoms by up to 0.09 Å, which is averaged out in the structure that is given.", "The ground state's band edges weren't searched for again with spin–orbit coupling, so its gap with that may be too wide."]}, "run_times": {"this_property": ["HSE06 single point with band energies (36 atoms, 12 k-points, bands at 6 k-points, spin-polarised): 26 min on 16 vCPUs (AMD EPYC).", "HSE06 single point with band energies (36 atoms, 12 k-points, bands at 6 k-points, spin-polarised): 17 min on 32 vCPUs (Intel Xeon).", "PBEsol+U single point, 2 runs (36 atoms, 4 k-points, spin-polarised): 50 to 52 s each on 4 vCPUs (Intel Xeon).", "PBEsol+U search for the lowest filling of the orbitals (36 atoms, 4 k-points, spin-polarised, light settings): 3.8 min on 4 vCPUs (Intel Xeon).", "r²SCAN single point with independent-particle optics, 2 runs (36 atoms, 75 k-points, spin-polarised): 2.6 min (1 k-point for the optics, 120 empty bands) and 33 min (195 empty bands, k·p interpolation between the k-points) on 16 vCPUs.", "Together these used 26 vCPU-hours."]}}